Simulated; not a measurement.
{"formula": "Sc3Ir5B2", "space_group": "P4/mbm", "property": "electric field gradients and quadrupole couplings", "method": {"name": "r²SCAN", "program": "dft", "known_error": "These runs use's own PAW data, which differ from the ground state's."}, "notes": ["The gradients are for atoms at rest. Vzz is the tensor's principal value of largest size. A coupling is the size of eQVzz/h, for the isotope's tabulated quadrupole moment Q (Stone, IAEA, INDC(NDS)-0833, 2021). A site's number counts its element's sites in the structure's order.", "Spin–orbit coupling is left out, which can move the gradients at and beside Ir. In our tests it moved some heavy elements' by next to nothing, and Bi's in Bi₂Se₃ by over half."], "caution": "Some of these results are doubtful; see the notes after them.", "values": {"sites": {"Sc1": {"Vzz_1e21_V_per_m2": -0.36, "asymmetry": 0.0, "isotope": "45Sc", "quadrupole_coupling_size_MHz": 1.9, "highest_NQR_line_MHz": 0.406}, "Sc2": {"Vzz_1e21_V_per_m2": 0.83, "asymmetry": 0.46, "isotope": "45Sc", "quadrupole_coupling_size_MHz": 4.41, "highest_NQR_line_MHz": 0.925}, "Ir1": {"Vzz_1e21_V_per_m2": 21.7, "asymmetry": 0.7, "Vzz_axis": "along c", "isotope": "191Ir", "quadrupole_coupling_size_MHz": 428, "highest_NQR_line_MHz": 231}, "Ir2": {"Vzz_1e21_V_per_m2": 9.44, "asymmetry": 0.41, "Vzz_axis": "along c", "isotope": "191Ir", "quadrupole_coupling_size_MHz": 186, "highest_NQR_line_MHz": 95.6}, "B": {"Vzz_1e21_V_per_m2": 0.25, "asymmetry": 0.24, "isotope": "11B", "quadrupole_coupling_size_MHz": 0.243, "highest_NQR_line_MHz": 0.123}}}, "structure": {"cell": {"a": 9.561, "c": 3.056}, "sites": [["Sc", "2a", 0, 0, 0], ["Sc", "4g", 0.1766, 0.6766, 0], ["Ir", "2c", 0, 0.5, 0.5], ["Ir", "8j", 0.0704, 0.2228, 0.5], ["B", "4g", 0.3776, 0.8776, 0]], "relaxed_in": "r²SCAN", "starting_structure": "a calculated one from the Materials Project"}, "ground_state": {"method": "r²SCAN", "program": "dft", "energy_above_hull_meV_per_atom": 0, "magnetic_order": "none"}, "notes_on_the_results": {"notes": ["By Löwdin's projections in the DFT code, Ir1's d orbitals hold 7.89 electrons, and dxy + dx²−y² − (dxz + dyz)/2 − dz² is +0.08, with z along the axis of Vzz; Ir2's d orbitals hold 7.96 electrons, and dxy + dx²−y² − (dxz + dyz)/2 − dz² is +0.08, with z along the axis of Vzz. These counts move charge from anions to cations, so they compare only between sites with like neighbours, and to about 0.03 electron. A positive imbalance makes Vzz more positive, but uneven p orbitals, which aren't counted, often outweigh it.", "The gradient at Ir1 and Ir2 is less sure than the known error says.", "At Sc1, Sc2 and B, a coarser mesh of k-points may change the gradient by up to a quarter, or by 0.04 × 10²¹ V/m² where it is small."]}, "run_times": {"this_property": ["r²SCAN single point with electric field gradients (20 atoms, 650 k-points): 2.3 min on 4 vCPUs (Intel Xeon).", "r²SCAN single point with electric field gradients on a coarser k-mesh as a check (20 atoms, 324 k-points): 1.8 min on 4 vCPUs (Intel Xeon).", "r²SCAN single point (20 atoms, 324 k-points): 22 s on 16 vCPUs (AMD EPYC).", "Together these used 23 vCPU-minutes."]}}